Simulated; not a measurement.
{"guest": "P", "face": "ZrSi₂(021)", "about": "P in place of Si, from the face inwards. That bears on whether it gathers at the face of a growing film of ZrSi2, or is buried in it. The face was cut from the crystal with a = 3.70, b = 14.79, c = 3.67 Å, with Si outermost.", "method": "Plane-wave PAW DFT in VASP 6.6.1, with its usual datasets at 450 eV. rev-vdW-DF2 made the structures, from the proposals of the learned potential PET-MAD. RPBE, BEEF-vdW and r²SCAN+rVV10 are single points on those, with all lengths scaled to each one's own lattice. The face is an ideal one, in a small cell with no other defect, and energies are electronic unless they say otherwise. The slab is Zr16Si32, 12.2 Å thick with its lowest 16 atoms held, in a cell of 0.61 nm² by 25.7 Å. Its k-mesh is 3×3 for structures and 4×5 shifted for energies, which are extrapolated from a Gaussian smearing of 0.2 eV, and have a dipole correction. The slab's runs have no spin, and each state was tested for a magnet from one start in rev-vdW-DF2. Against rev-vdW-DF2's, lengths are +0.7% in RPBE, +0.0% in BEEF-vdW, -0.2% in r²SCAN+rVV10. The guest is counted from PH3 less 3/2 H2, in the gas, and the atom that it replaces from solid Si, which needn't be in equilibrium with this compound.", "search": "One Si atom was replaced in each of 4 of its planes, which belong to 2 unlike sublattices. Energies are compared within each. At each site, PET-MAD relaxed 32 starts up to 1.5 Å off the site, and DFT the lowest one or two that stayed within 2.4 Å of it and left the other atoms on theirs. Any structure in which whole planes of the film had slid was set aside, even if lower, since these values are for the unfaulted film. The guest may be lower between the atoms, on top of the face, or where a neighbour has filled the site, none of which is sought here, and nor is any barrier.", "known_errors": ["Our check against measurements, mostly quoted ones, had only lone atoms in pure metals, with no halogen and only two on a lattice site. It added the interstitials' zero-point energies. For the deepest H's energy against the enthalpy of solution in the bulk, in 14 cases (H), rev-vdW-DF2 was off by a mean 0.11 eV (24% of their mean size), and by 21% in the changes between them, which met our mark. The first figure is 42% in RPBE, 52% in BEEF-vdW and 23% in r²SCAN+rVV10. For the face's state against the deepest, beside the enthalpy of segregation, in 15 cases (C, S, Si and H), rev-vdW-DF2 was off by a mean 0.29 eV (23% of their mean size), and by 56% in the changes between them, which missed our mark. The first figure is 25% in RPBE, 25% in BEEF-vdW and 30% in r²SCAN+rVV10. Those on a lattice site were off by 0.70 eV (50%) and 0.75 eV (79%), against measurements that we had marked beforehand as weak.", "In random samples, the differences between a case's states and tops moved by a mean 0.01 eV (1% of their mean size) and at most 0.10 eV, in 174 cases, with two more k-points each way in rev-vdW-DF2. Lone atoms' formation energies then moved by a mean 0.01 eV (1% of their mean size) and at most 0.14 eV, in 171 cases. The Bader charges' grid wasn't tested.", "Our DFT code, a second code with its own datasets, differed on the energies between states and tops by a mean 0.02 eV (1% of their mean size) and at most 0.14 eV, in 122 cases, and in r²SCAN+rVV10 by a mean 0.02 eV (1% of their mean size) and at most 0.15 eV, in 122 cases. It didn't repeat the formation energies.", "On lattice sites, a larger slab moved those differences in rev-vdW-DF2 by a mean 0.11 eV (13% of their mean size) and at most 0.53 eV, in 18 cases, and the formation energies by a mean 0.09 eV (5% of their mean size) and at most 0.59 eV, in 20 cases.", "Between the atoms, a larger slab moved those differences in rev-vdW-DF2 by a mean 0.08 eV (4% of their mean size) and at most 0.37 eV, in 9 cases, and the formation energies by a mean 0.05 eV (4% of their mean size) and at most 0.20 eV, in 9 cases.", "With three times the starts, on the same potential, 1 of 119 states and 1 of 15 tops were new or over 0.05 eV lower."], "sites": [{"site_under_the_outermost_atoms_Å": 0.0, "sublattice": "A", "the_guest_lies": "in the site", "formation_energy_eV": {"rev-vdW-DF2": -1.51, "RPBE": -1.08, "BEEF-vdW": -1.41, "r²SCAN+rVV10": -1.48, "range": "0.43 eV, 31% of their mean size", "signs": "agree"}, "energy_over_that_at_5.6_Å_eV": {"rev-vdW-DF2": -0.81, "RPBE": -0.9, "BEEF-vdW": -0.91, "r²SCAN+rVV10": -0.92, "range": "0.11 eV, 12% of their mean size", "signs": "agree"}, "in_rev-vdW-DF2": {"move_off_the_site_Å": 0.13, "height_over_the_clean_face's_outermost_atoms_Å": -0.13, "nearest_neighbours_Å": {"Si": [2.27], "Zr": [2.75, 2.75, 2.75, 2.75]}, "bader_charge_e": -1.25, "largest_move_of_a_film_atom_Å": 0.07, "it_and_its_neighbours_Å": "P 0.00 0.00 -0.13; Si -0.25 -0.06 -2.39; Zr -2.15 1.40 -1.12; Zr 1.27 2.17 -1.26; Zr -1.34 -2.19 -1.12; Zr 2.08 -1.41 -1.26"}}, {"site_under_the_outermost_atoms_Å": 0.4, "sublattice": "B", "the_guest_lies": "in the site", "formation_energy_eV": {"rev-vdW-DF2": -1.32, "RPBE": -0.89, "BEEF-vdW": -1.22, "r²SCAN+rVV10": -1.3, "range": "0.43 eV, 36% of their mean size", "signs": "agree"}, "energy_over_that_at_5.3_Å_eV": {"rev-vdW-DF2": -0.7, "RPBE": -0.79, "BEEF-vdW": -0.8, "r²SCAN+rVV10": -0.79, "range": "0.10 eV, 13% of their mean size", "signs": "agree"}, "in_rev-vdW-DF2": {"move_off_the_site_Å": 0.08, "height_over_the_clean_face's_outermost_atoms_Å": -0.49, "nearest_neighbours_Å": {"Si": [2.44, 2.45], "Zr": [2.72, 2.85, 2.86]}, "bader_charge_e": -1.05, "largest_move_of_a_film_atom_Å": 0.07, "it_and_its_neighbours_Å": "P 0.00 0.00 -0.49; Si 1.08 -1.64 -1.94; Si 0.27 1.95 -1.94; Zr 2.58 0.58 -1.11; Zr -1.60 -2.22 -1.27; Zr -2.40 1.34 -1.26"}}, {"site_under_the_outermost_atoms_Å": 5.3, "sublattice": "B", "the_guest_lies": "in the site", "formation_energy_eV": {"rev-vdW-DF2": -0.62, "RPBE": -0.1, "BEEF-vdW": -0.42, "r²SCAN+rVV10": -0.51, "range": "0.52 eV, 126% of their mean size", "signs": "agree"}, "in_rev-vdW-DF2": {"move_off_the_site_Å": 0.02, "height_over_the_clean_face's_outermost_atoms_Å": -5.27, "nearest_neighbours_Å": {"Si": [2.61, 2.62, 2.67, 2.67], "Zr": [2.76, 2.79, 2.8, 2.81]}, "bader_charge_e": -0.99, "largest_move_of_a_film_atom_Å": 0.05, "it_and_its_neighbours_Å": "P 0.00 0.00 -5.27; Si -0.39 -2.00 -3.63; Si -1.20 1.65 -3.64; Si 1.24 -1.64 -6.97; Si 0.42 2.02 -6.97; Zr -2.62 -0.58 -4.64; Zr 2.26 -1.36 -4.34; Zr 1.46 2.20 -4.34; Zr -1.05 -0.23 -7.86"}}, {"site_under_the_outermost_atoms_Å": 5.6, "sublattice": "A", "the_guest_lies": "in the site", "formation_energy_eV": {"rev-vdW-DF2": -0.7, "RPBE": -0.17, "BEEF-vdW": -0.49, "r²SCAN+rVV10": -0.56, "range": "0.53 eV, 110% of their mean size", "signs": "agree"}, "in_rev-vdW-DF2": {"move_off_the_site_Å": 0.08, "height_over_the_clean_face's_outermost_atoms_Å": -5.57, "nearest_neighbours_Å": {"Si": [2.4, 2.53], "Zr": [2.69, 2.69, 2.71, 2.71, 2.88, 2.88]}, "bader_charge_e": -1.33, "largest_move_of_a_film_atom_Å": 0.16, "it_and_its_neighbours_Å": "P 0.00 0.00 -5.57; Si 2.11 0.47 -6.61; Si 0.69 0.16 -3.15; Zr -1.93 1.43 -4.37; Zr -1.14 -2.12 -4.37; Zr -0.38 1.78 -7.57; Zr 0.42 -1.78 -7.57; Zr 2.36 -1.36 -4.64; Zr 1.56 2.23 -4.64"}}], "run_times": ["rev-vdW-DF2 single points on a crystal at several volumes in VASP, 2 runs (2 to 6 atoms): 395 to 877 s each on 16 vCPUs (AMD EPYC).", "RPBE single points on a crystal at several volumes in VASP, 2 runs (2 to 6 atoms): 23 to 248 s each on 16 vCPUs (AMD EPYC, Intel Xeon).", "BEEF-vdW single points on a crystal at several volumes in VASP, 2 runs (2 to 6 atoms): 395 to 932 s each on 16 vCPUs (AMD EPYC, Intel Xeon).", "r²SCAN+rVV10 single points on a crystal at several volumes in VASP, 2 runs (2 to 6 atoms): 367 to 2,069 s each on 16 vCPUs (AMD EPYC).", "a search with the learned potential PET-MAD, 5 runs (48 atoms): 26 to 48 s each on 16 vCPUs (AMD EPYC, Intel Xeon).", "rev-vdW-DF2 relaxation of a slab in VASP, with the learned potential PET-MAD choosing the steps, 6 runs (48 atoms): 374 to 615 s each on 16 vCPUs (AMD EPYC, Intel Xeon).", "rev-vdW-DF2 single point on a slab in VASP, with Bader's charges by critic2, 5 runs (48 atoms): 357 to 475 s each on 16 vCPUs (AMD EPYC, Intel Xeon).", "RPBE, BEEF-vdW and r²SCAN+rVV10 single points on a slab in VASP, 5 runs (48 atoms): 1,235 to 2,974 s each on 16 vCPUs (AMD EPYC, Intel Xeon).", "rev-vdW-DF2 test for spin in VASP, 5 runs (48 atoms): 708 to 2,612 s each on 16 vCPUs (AMD EPYC, Intel Xeon).", "rev-vdW-DF2 relaxation of a molecule, and its single points in four functionals, in VASP, 2 runs (2 to 4 atoms): 132 to 197 s each on 16 vCPUs (AMD EPYC)."]}